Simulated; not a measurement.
{"film": "amorphous In–Ga–Zn oxide (In:Ga:Zn = 3:1:2)", "defect": "one H in an oxygen vacancy", "method": "Plane-wave PAW DFT in VASP 6.6.1, with the potentials In_d, Ga_d_GW, Zn, O and H, at 450 eV, in a periodic amorphous cell of about 72 metal atoms, made self-consistent at the one k-point (¼, ¼, ¼). Each run begins with a rough one in PBEsol, which in a charged cell gives a BRMIX warning, as it starts from neutral atoms. Every run is a single point at a structure that r²SCAN relaxed in our DFT code, in a cell that a learned potential had quenched. A defect's structure is a minimum from a search about one site. It needn't be the lowest there, nor its charge the stable one. The cell has one defect for about 100 O, and a uniform background cancels any charge. Its O are matched to the perfect film's by the least movement, which also names any vacant site, and a distance from the defect is from the nearest of that site and its H. r²SCAN and LAK are meta-GGAs, and HSE06 is a screened hybrid. A shift is a core electron's binding energy, as XPS sees it, less its element's mean in the perfect cell. An initial-state shift has no hole, and is that of the depth of r²SCAN's 1s level, for the metals too. A shift with the hole comes from the cost in total energy of taking an electron from one atom's O 1s, In 3d, Ga 2p or Zn 2p shell and out of the cell, while the valence electrons relax, without spin, and the atoms and the other core electrons are held. That cost less the 1s level's depth is set against its mean over eight O, or two atoms of that metal, drawn at random from the perfect cell, and the difference is added to the initial-state shift. A defect's cell is aligned with the perfect one on the levels of the half of the atoms that lie furthest from the defect. The atoms described are any hydroxyl's O, the nearest metal to any H on metal and, where electrons are trapped, the nearby metal or pair of metals whose spheres gain most s electrons in r²SCAN. Beside an H, those must also match the metals that hold the electrons in our DFT code. If that leaves no O or no metal, the most changed one is added, which is that within 4 Å whose 1s level the defect moves most, up or down. In, Ga and Zn count as bonded to O within 2.65, 2.35 and 2.5 Å, and to H within 2.45, 2.2 and 2.25, and H to O within 1.3.", "film's_making": "The film is modelled by 7 cubic, periodic and stoichiometric cells of 168 atoms, with no surface and no hydrogen of their own. A learned potential cooled each from a melt, at 10 K/ps from 1,900 to 700 K, at no pressure. 1 more of this film's cells was dropped for beginning to crystallise. r²SCAN relaxed the cells to zero pressure, though a cube keeps a shear stress of about 1 GPa, and aged them: it put a vacancy (neutral, and +2) or a proton at each O, or a hydride beside each metal atom, relaxed, undid that and relaxed again, and kept any form that was over 0.04 eV lower with no O–O or metal–metal bond. A wider search can still find lower ones. A sputtered or ALD film isn't made so, and its structure may differ.", "known_errors": "An initial-state shift can have the wrong sign beside a defect: in our first 450 or so defects, r²SCAN's hole added 0.4 to 1.0 eV at a hydroxyl, and took 0.3 to 1.0 eV from a metal with trapped electrons, 0.2 ± 0.1 from a hydride's metal and 0.1 ± 0.2 from an O beside a vacancy. Beside a charged defect that was alone, with no free carriers, the shifts would be roughly 0.2 eV higher for each positive charge and lower for each negative one, which can be 100% of them, and that isn't added. The few drawn atoms leave the zero of the shifts with a hole unsure by about 0.04 eV, or 8% of a shift of 0.5 eV. In five defects' cells, a cutoff of 600 eV or four k-points moved r²SCAN's shifts by at most 0.01 eV, or 2% of their mean size. Between gases, such shifts were within about 5% of those of PySCF with all electrons, though each metal had only two or three gases. No larger cell was tried, and no second code has repeated a film.", "lab_check": "Against hydroxyls' measured O 1s shifts in eight crystalline hydroxides and oxyhydroxides, r²SCAN's were 14% (0.16 eV) off on average, mostly too small, which passes our bar of 25%. LAK's and HSE06's were 12% off. In amorphous InGaZnO₄, ZnGa₂O₄ and ZnAl₂O₄, seven separations of O 1s from a metal's line, less the same in that metal's own oxide, were 92% (0.23 eV) off in r²SCAN, which misses that bar, though the sources themselves scatter by 0.1 to 0.3 eV. The shifts of metal–metal bonds in GaSe and InSe had the right sign and were 33% too small, but are too few for a test. No shift at a vacancy or a hydride was checked.", "series": "XPS shifts: single H atoms in oxygen vacancies in amorphous In–Ga–Zn oxide (In:Ga:Zn = 3:1:2)", "cell": {"name": "cell 5, site 79", "atoms_with_no_defect": "In36 Ga12 Zn24 O96", "side_Å": 13.01, "film's_density_g/cm³": 6.19}, "charge": "−1", "hydrogen_is": "H on metal", "metals_about_the_vacant_site_in_the_perfect_film": "InZn3", "atoms_within_4_Å_of_the_defect_or_described_below,_by_their_numbers_in_this_cell,_xyz_in_Å": "the vacant site: -1.07 0.00 0.82; H 167: 0.00 0.00 0.00; Zn 65: -1.40 -0.78 -0.69; Zn 61: 0.31 1.11 1.55; In 8: -2.67 0.91 1.57; Zn 62: 2.03 0.02 -0.30; Zn 69: -0.94 -1.50 2.24; O 159: -1.11 -2.50 0.33; O 148: 1.47 0.92 -1.91; O 147: 0.77 -0.57 2.73; O 110: 2.07 -1.86 0.26; O 132: 0.08 2.79 0.60; O 137: -2.87 0.25 -1.46; O 161: -0.62 -1.67 -2.33; O 74: 2.40 1.41 1.07; O 83: -0.55 1.63 3.30; In 11: 0.68 -2.82 -1.02; O 143: -2.62 -1.37 3.25; O 154: -2.91 2.89 0.73; In 20: 0.72 -0.21 -3.42; O 139: -4.63 0.26 0.96; Ga 45: -1.41 3.42 -0.17; Ga 41: -4.46 -0.35 -0.78; O 158: -1.52 2.90 -1.94; O 153: 0.08 -3.22 2.56; In 2: 2.12 -2.23 2.32; O 135: 2.02 -2.07 -2.72; In 24: 2.04 3.40 0.33; Ga 36: 0.72 0.55 4.34", "about_this_form": ["A wider search in r²SCAN has since found a lower form at this site and charge.", "In r²SCAN this form's highest filled level lies over the conduction edge or within 0.3 eV of it, so in a larger cell the band may take its electrons.", "Its H is bonded as at charge +1, and metals nearby trap the two further electrons. Except in Ga-rich films with no In, such forms nearly always lie over their site's form at +1 in HSE06, even with the Fermi level at the conduction edge."], "atoms": [{"line": "O 1s of atom 159", "is": "the most changed O within 4 Å", "neighbours_(and_how_many_O_each_metal_has)": "Zn at 2.03 Å (3 O), In at 2.15 Å (5 O), Zn at 2.16 Å (4 O), In at 2.26 Å (5 O)", "from_the_defect_Å": 2.55, "in_the_perfect_film": "Zn at 2.02 Å (4 O), In at 2.10 Å (5 O), In at 2.17 Å (5 O), Zn at 2.39 Å (5 O)", "moved_from_there_Å": 0.35, "initial-state_shift_in_r²SCAN_eV": 0.14, "of_which_the_change_from_the_perfect_film_eV": 0.45, "shift_with_the_hole_eV": {"r²SCAN": -0.31, "LAK": -0.34, "HSE06": -0.34}}, {"line": "Zn 2p of atom 65", "is": "the nearest metal to an H on metal", "neighbours": "O at 1.95, 2.02 and 2.03 Å; H at 1.75 Å; nearest metal In at 2.93 Å", "from_the_defect_Å": 1.74, "in_the_perfect_film": "O at 1.96, 1.97, 2.00 and 2.02 Å; nearest metal Ga at 2.91 Å", "moved_from_there_Å": 0.36, "initial-state_shift_in_r²SCAN_eV": 0.7, "of_which_the_change_from_the_perfect_film_eV": 0.78, "shift_with_the_hole_eV": {"r²SCAN": 0.13, "LAK": 0.12, "HSE06": 0.07}}, {"line": "In 3d of atom 8", "is": "a metal with a share of the trapped electrons", "neighbours": "O at 2.15, 2.17 and 2.41 Å; nearest metal Zn at 2.99 Å", "from_the_defect_Å": 1.99, "in_the_perfect_film": "O at 2.09, 2.10, 2.11, 2.18 and 2.34 Å; nearest metal In at 3.04 Å", "moved_from_there_Å": 0.18, "s_electrons_gained_in_r²SCAN": 0.25, "initial-state_shift_in_r²SCAN_eV": 0.23, "of_which_the_change_from_the_perfect_film_eV": 0.23, "shift_with_the_hole_eV": {"r²SCAN": -0.67, "LAK": -0.66, "HSE06": -0.8}}], "other_atoms_within_4_Å": {"columns": "the atom (and its neighbours), its distance from the defect in Å, its initial-state shift in r²SCAN, and the change in that from the perfect film, in eV", "rows": ["Zn 61 (4 O and 1 H, was 6 O) 1.92 0.29 0.63", "Zn 62 (4 O and 1 H, was 4 O) 2.05 0.21 0.10", "Zn 69 (4 O, was 5 O) 2.07 0.49 0.66", "O 148 (InGaZn) 2.58 -0.53 -0.05", "O 147 (InGaZn2) 2.72 0.08 0.24", "O 110 (In2Zn) 2.80 0.05 -0.06", "O 132 (InGaZn) 2.86 -0.38 0.05", "O 137 (InGaZn) 2.91 0.22 0.30", "O 161 (In3Zn) 2.94 0.10 -0.02", "O 74 (In2Zn2) 2.98 0.21 0.07", "O 83 (InGaZn, was In3Zn) 3.02 -0.50 -0.20", "In 11 (5 O) 3.07 0.40 0.20", "O 143 (In2Zn) 3.19 0.06 0.03", "O 154 (In2Ga) 3.43 0.01 -0.04", "In 20 (6 O) 3.51 -0.34 -0.04", "O 139 (In2Ga) 3.56 -0.23 -0.22", "Ga 45 (4 O) 3.57 -0.29 0.01", "Ga 41 (4 O) 3.76 -0.03 0.02", "O 158 (In2Ga) 3.80 0.00 0.06", "O 153 (In2GaZn) 3.84 0.04 -0.02", "In 2 (6 O) 3.85 0.37 0.04", "O 135 (In2Ga2) 3.97 0.12 -0.06", "In 24 (5 O) 3.98 0.13 0.08", "Ga 36 (5 O, was 4 O) 3.99 -0.42 -0.21"]}, "initial-state_shifts_in_r²SCAN_of_the_cell's_95_O": {"mean_change_from_the_perfect_film_of_the_15_within_4_Å_eV": 0.04, "greatest_eV": {"here": 0.75, "at_the_same_sites_in_the_perfect_film": 0.76}, "number_over_+0.8_eV": {"here": 0, "at_the_same_sites_in_the_perfect_film": 0}}, "rough_addition_to_the_shifts_beside_the_defect_if_it_were_alone,_with_no_background_or_free_carriers,_as_a_point_charge_in_the_film's_calculated_static_permittivity_eV": -0.19, "mean_seconds_for_one_hole_on_16_vCPUs,_with_the_last_two_starting_from_r²SCAN's_orbitals": {"the start in PBEsol": 239, "r²SCAN": 380, "LAK": 460, "HSE06": 2426}, "run_times": ["r²SCAN ground state, with core levels and field gradients, in VASP, 2 runs (168 atoms): 619 to 627 s each on 16 vCPUs (AMD EPYC).", "single points with a core hole in r²SCAN, then LAK, then HSE06, in VASP, 3 runs (168 atoms): 3,179 to 3,920 s each on 16 vCPUs (AMD EPYC, Intel Xeon).", "LAK ground state, with core levels and field gradients, in VASP (168 atoms): 987 s on 16 vCPUs (Intel Xeon).", "HSE06 ground state, with core levels and field gradients, in VASP (168 atoms): 3,284 s on 16 vCPUs (AMD EPYC)."]}